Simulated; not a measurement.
{"step": "cyclo[C(CH)CCCCHCH]* + O* → cyclo[C(C)CCCCHCH]* + OH*", "face": "Ru(10-15)", "about": "Part of a network of reactions for the thermal atomic layer deposition of Ru on itself. The slab was cut from the crystal at rev-vdW-DF2's lattice (a = 2.711, c = 4.276 Å), and is 7.2 Å thick, with its lowest 50% of atoms held. It has narrow (0001) terraces, between steps of both close-packed sorts. In rev-vdW-DF2's tests of this slab with Cl, CO and an adatom, a finer k-mesh than the energies' moved an energy of adsorption by up to 0.01 eV (0.6%), a wider cell (where the site was the same) by 0.01 eV (0.6%), and more held layers by 0.13 eV (7.0%), where the percentages are of those energies' mean size.", "method": "Plane-wave PAW DFT in our DFT code. rev-vdW-DF2 made the structures and vibrations, from starts that learned potentials proposed, and r²SCAN+rVV10, optB88-vdW and RPBE are single points on those structures. optB88-vdW is close kin to rev-vdW-DF2, so their agreement shows little, and RPBE has no dispersion, so it binds large fragments too weakly. A star marks what is adsorbed. Each fragment is alone in its cell on a clean face, where a film that grows is crowded and rough. Energies are electronic, with no zero-point energy unless they say so. The slab is Ru80, with its lowest 40 atoms held, in a cell of 1.35 nm² by 25 Å, with a dipole correction. Its k-mesh is 2×2 shifted for structures and 3×3 for energies, which are extrapolated from a Gaussian smearing of 0.2 eV. Each energy had a search for lower electronic states. rev-vdW-DF2's also tested for a magnet, and the other methods have spin only where it found one. Wavenumbers are with the slab held still, so by the reduced mass the stretch of a bond to one of its atoms is too low, by up to about half where that atom is much the lighter. Reactants and products are each at their lowest found, and apart, from runs that aren't among those timed here. Atoms count as bonded within 1.22 times the sum of their covalent radii plus 0.1 Å, and hollows of different stacking aren't told apart.", "search": "The learned potential PET-MAD began 18 scans and 40 guesses with the bonds half made, and refined the lowest, which it also tried at 24 other places. Another learned potential climbed from 32 copies of the lowest tops. DFT tried 1 of the lowest paths, and a lower one may exist. Moves between sites and conformers are taken to be faster than the step. One calculator jumped between all these structures, which is the likely cause of any warning on its trajectory's energy.", "known_errors": ["Against 15 barriers of small molecules on Ru, Rh, Ir and NiAl, derived from measurements (three are those of functionals that match molecular beams, one of them RPBE), the mean absolute error was 0.41 eV (46% of the mean size) in rev-vdW-DF2, 0.50 (55%) in r²SCAN+rVV10, 0.35 (39%) in optB88-vdW and 0.16 (18%) in RPBE. On average rev-vdW-DF2 put the 7 from the gas 0.56 eV (77%) too low, the 5 splittings on the surface 0.29 eV (31%) too low and the 3 recombinations 0.28 eV (22%) too high. In rev-vdW-DF2, 29 differences between them of over 0.2 eV (0.87 on average) were 58% off, and 86% had the right sign. So rev-vdW-DF2 missed our pass mark (0.2 eV and 25%, with differences under 50% off and 85% right in sign). RPBE met it. Trends between faces are barely tested. No measured case had a halogen, a precursor or a large ligand, or was on Mo or a silicide.", "A random 162 steps were searched again on PET-MAD alone, about three times as hard and from another seed. In rev-vdW-DF2 its top was over 0.1 eV lower (about 14% of a typical barrier) in 24, and that much higher in 11. Only 10 of the lower ones were converged saddles that lead to the products, and those were at most 0.5 eV lower.", "As a test of the program alone, VASP made r²SCAN+rVV10 single points on the same structures for 1099 steps of smaller fragments without spin. Its barriers differed from our DFT code's by a mean 0.004 eV (0.6% of their mean size), and by at most 0.03."], "outcome": "The top is a saddle that was converged on DFT's forces, with a negative curvature along its mode. DFT relaxations from its two sides gave the structures before and after it. Those could stop at 0.05 eV/Å, so either may be a shelf and no true minimum.", "top_above_the_reactants_eV": {"rev-vdW-DF2": 1.6, "r²SCAN+rVV10": 1.67, "optB88-vdW": 1.63, "RPBE": 1.77, "range": "0.17 eV, 10% of their mean size (0.07 eV without RPBE)"}, "reaction_energy_eV": {"rev-vdW-DF2": 0.4, "r²SCAN+rVV10": 0.29, "optB88-vdW": 0.44, "RPBE": 0.44, "range": "0.15 eV, 38% of their mean size (0.15 eV without RPBE)", "signs": "agree"}, "rates": {"about": "By transition-state theory, at kT/h over the highest in free energy of the top and the two sides, with no tunnelling, diffusion or count of equivalent paths. Where two fragments meet, a constant is per site, and is to be multiplied by both coverages. The adsorbate's atoms vibrate harmonically on a rigid slab, with imaginary modes and those under 50 cm⁻¹ raised to that, which understates the entropy of what is loosely bound.", "°C": [200, 300, 400], "forward": {"rev-vdW-DF2_zero_point_change_to_the_top_eV": -0.14, "rev-vdW-DF2_prefactor_over_the_top_at_300_°C_per_s": "6.9e+12", "log10_rate_constant_per_s": {"rev-vdW-DF2": [-2.8, 0.0, 2.0], "r²SCAN+rVV10": [-3.5, -0.6, 1.4], "optB88-vdW": [-3.1, -0.3, 1.7], "RPBE": [-4.6, -1.5, 0.7], "range": [1.8, 1.5, 1.3], "range_without_RPBE": [0.7, 0.6, 0.6]}}, "backward": {"rev-vdW-DF2_zero_point_change_to_the_top_eV": -0.15, "rev-vdW-DF2_prefactor_over_the_top_at_300_°C_per_s": "1.8e+12", "log10_rate_constant_per_s": {"rev-vdW-DF2": [1.1, 3.0, 4.4], "r²SCAN+rVV10": [-0.9, 1.4, 3.1], "optB88-vdW": [1.1, 3.1, 4.5], "RPBE": [-0.3, 1.9, 3.5], "range": [2.0, 1.7, 1.4], "range_without_RPBE": [2.0, 1.7, 1.4]}}}, "in_rev-vdW-DF2": {"apart": {"cyclo[C(CH)CCCCHCH]*": "C to 2 Ru (×4); C to 1 Ru (×3)", "O*": "O to 2 Ru", "cyclo[C(C)CCCCHCH]*": "C to 3 Ru; C to 1 Ru (×3); C to 2 Ru (×3)", "OH*": "O to 2 Ru"}, "along_the_path": {"before": {"eV_against_the_top_on_the_structures_mesh": -0.74, "parting_C1–H2_Å": 1.1, "forming_H2–O11_Å": 2.37, "bonded": "C to 2 Ru (×3); C to 1 Ru (×3); C to 3 Ru; O to 2 Ru"}, "top": {"eV_against_the_top_on_the_structures_mesh": 0.0, "parting_C1–H2_Å": 1.35, "forming_H2–O11_Å": 1.26, "bonded": "C to 2 Ru (×4); C to 1 Ru (×2); O to 2 Ru"}, "after": {"eV_against_the_top_on_the_structures_mesh": -0.52, "parting_C1–H2_Å": 2.35, "forming_H2–O11_Å": 0.98, "bonded": "C to 2 Ru (×2); C to 1 Ru (×3); C to 3 Ru (×2); O to 2 Ru"}}, "at_the_top": {"bonds_to_the_slab_Å": {"C1–Ru(s)": [2.02, 2.09], "C4–Ru(s)": [2.09, 2.15], "C5–Ru(s)": [2.13, 2.15], "C6–Ru(s)": [2.08, 2.26], "C7–Ru(s)": [2.22], "C9–Ru(s)": [2.32], "O11–Ru(s)": [1.97, 2.07]}, "own_bonds_Å": {"C1–H2": 1.35, "C1–C3": 1.44, "C3–C4": 1.47, "C4–C5": 1.45, "C5–C6": 1.46, "C6–C7": 1.46, "C3–C9": 1.45, "C7–C9": 1.43}, "bader_charge_e": -1.95, "bader_charges_e": {"C1": -0.5, "C3": -0.02, "C4": -0.28, "C5": -0.33, "C6": -0.27, "C7": -0.1, "C9": -0.11, "O11": -0.9}, "work_function_eV": {"clean": 4.87, "with_it": 4.69}, "d_band_centre_of_the_bonded_atoms_when_clean_eV": -1.44, "largest_move_of_a_slab_atom_Å": 0.13, "wavenumbers_cm-1": "1519i 165 224 233 288 295 324 368 376 445 477 504 525 543 579 617 634 780 795 848 901 927 1004 1027 1101 1166 1170 1204 1287 1326 1360 3067 3080", "structure_Å": "C1 0.00 0.00 0.58; H2 0.04 -1.32 0.87; C3 -0.27 1.32 1.09; C4 -1.37 2.06 0.47; C5 -1.24 3.50 0.35; C6 -0.05 4.16 0.88; C7 0.69 3.46 1.92; H8 1.33 4.00 2.63; C9 0.65 2.04 1.95; H10 1.29 1.48 2.63; O11 0.29 -2.54 0.62; Ru(s) -0.47 -0.13 -1.45; Ru(s) 1.88 0.15 -0.16; Ru(s) -0.73 2.57 -1.52; Ru(s) -2.81 1.05 -0.66; Ru(s) -3.11 3.73 -0.66; Ru(s) 1.56 2.85 -0.03; Ru(s) 1.20 5.50 -0.11; Ru(s) -0.19 -2.82 -1.37; Ru(s) 2.10 -2.58 -0.15"}}, "run_times": ["a search for a fragment's poses with the learned potential PET-MAD (90 atoms): 1,086 s on 16 vCPUs (Intel Xeon).", "a search for a step's saddles with the learned potential PET-MAD (91 atoms): 1,916 s on 16 vCPUs (Intel Xeon).", "rev-vdW-DF2 search for a saddle and its ends in our DFT code, with the learned potential PET-MAD choosing the steps (91 atoms): 693 s on 16 vCPUs (Intel Xeon).", "rev-vdW-DF2 relaxation of a slab in our DFT code (80 atoms): 45 s on 16 vCPUs (AMD EPYC).", "rev-vdW-DF2 single point on a slab in our DFT code, with a search for lower electronic states, 3 runs (80 to 91 atoms): 31 to 1,076 s each on 16 vCPUs (AMD EPYC, Intel Xeon).", "r²SCAN+rVV10 single point on a slab in our DFT code, with a search for lower electronic states, 2 runs (80 to 91 atoms): 170 to 919 s each on 16 vCPUs (AMD EPYC, Intel Xeon).", "optB88-vdW single point on a slab in our DFT code, with a search for lower electronic states, 2 runs (80 to 91 atoms): 45 to 99 s each on 16 vCPUs (AMD EPYC, Intel Xeon).", "RPBE single point on a slab in our DFT code, with a search for lower electronic states, 2 runs (80 to 91 atoms): 39 to 95 s each on 16 vCPUs (AMD EPYC, Intel Xeon).", "searches for saddles and their ends with a learned potential, and not DFT (91 atoms): 20 s on one shared H100.", "rev-vdW-DF2 force constants of an adsorbate by finite differences in our DFT code, 2 runs (91 atoms): 1,079 to 1,429 s each on 16 vCPUs (AMD EPYC, Intel Xeon)."]}